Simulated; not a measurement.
{"material": "amorphous Ni₇₆Si₁₂W₁₂", "nominal_atomic_percent": {"Ni": 76.0, "Si": 12.0, "W": 12.0}, "how_its_cells_were_made": "The learned potential PET-MAD-S 1.6 cooled 6 melts of about 100 atoms (starting temperature 2100 to 2400 K) at 23 to 210 K/ps, with its pressure corrected to DFT's, to 45% of their starting temperature, and then to 300 K in a few ps. VASP, in r²SCAN at one k-point, with collinear spin from a ferromagnetic start, then relaxed each glass's atoms and volume at 0 K. So fast a quench leaves more disorder than a real glass has, and the composition may really crystallise or unmix.", "cell": "Number 4 of 6. One cell's values scatter about the glass's.", "atoms_in_the_cell": {"Ni": 76, "Si": 12, "W": 12}, "structure": {"method": "A learned potential's quench, relaxed in r²SCAN by VASP.", "cubic_cell_side_angstrom": 10.41, "positions_angstrom": {"Ni": [[6.88, 3.29, 6.84], [7.35, 4.85, 0.01], [8.02, 7.5, 6.63], [3.65, 1.2, 4.32], [0.12, 2.78, 5.34], [6.16, 8.84, 0.74], [6.74, 5.48, 6.02], [0.38, 9.8, 9.52], [6.8, 8.55, 3.25], [8.5, 9.97, 6.96], [9.48, 2.75, 3.15], [9.27, 8.42, 2.6], [2.86, 3.81, 1.85], [1.87, 5.61, 3.56], [5.24, 2.6, 8.44], [1.44, 5.41, 8.68], [2.12, 7.23, 6.69], [4.5, 8.3, 2.38], [5.95, 7.52, 5.24], [3.31, 4.26, 8.03], [10.17, 6.29, 7.27], [0.38, 7.99, 0.79], [0.73, 9.27, 3.95], [3.02, 1.38, 2.02], [4.24, 5.77, 6.35], [3.95, 10.04, 0.63], [2.9, 2.0, 8.22], [7.57, 0.0, 1.84], [1.41, 5.72, 0.8], [9.92, 6.13, 2.31], [2.1, 1.72, 6.02], [0.66, 1.94, 1.43], [6.23, 0.73, 10.16], [5.22, 6.68, 0.24], [5.84, 6.18, 3.28], [2.11, 0.88, 10.11], [2.45, 9.68, 5.67], [7.92, 5.4, 8.07], [9.71, 4.13, 8.9], [4.75, 2.84, 2.85], [9.22, 0.34, 3.46], [9.2, 8.22, 8.58], [10.19, 4.86, 4.39], [8.53, 8.77, 0.32], [5.87, 7.09, 7.61], [7.67, 4.52, 2.51], [9.62, 4.04, 0.85], [0.34, 7.08, 4.85], [5.93, 1.59, 5.0], [6.11, 9.32, 6.8], [4.34, 0.59, 6.72], [4.1, 2.43, 0.14], [8.97, 8.79, 4.89], [1.17, 7.62, 8.97], [0.96, 3.23, 7.59], [3.67, 6.08, 2.06], [10.29, 1.9, 9.58], [3.57, 5.0, 10.29], [6.77, 1.03, 7.58], [2.41, 3.3, 4.22], [7.21, 7.12, 9.53], [8.61, 1.87, 1.0], [8.14, 3.86, 4.81], [3.51, 7.37, 4.51], [6.4, 2.76, 1.06], [8.55, 0.37, 9.33], [9.21, 1.96, 7.4], [4.9, 9.57, 4.65], [1.64, 9.9, 1.54], [2.57, 9.53, 8.21], [1.86, 7.68, 2.59], [4.84, 8.77, 9.07], [8.28, 1.55, 5.31], [5.89, 3.98, 4.47], [10.39, 0.44, 5.69], [3.59, 6.75, 8.57]], "Si": [[9.29, 4.25, 6.64], [4.08, 8.33, 6.71], [7.07, 9.24, 8.83], [0.92, 0.81, 7.81], [7.14, 10.06, 4.93], [2.95, 9.56, 3.39], [4.31, 0.54, 9.02], [3.94, 5.05, 4.2], [7.26, 2.17, 3.15], [0.74, 4.05, 2.44], [5.43, 4.71, 1.42], [9.89, 10.36, 1.17]], "W": [[1.19, 1.2, 3.68], [8.27, 6.47, 4.32], [1.75, 4.94, 6.04], [7.69, 2.71, 9.23], [4.24, 3.08, 6.1], [7.56, 6.86, 1.59], [5.56, 4.99, 8.68], [9.56, 6.26, 10.03], [0.28, 8.74, 6.76], [1.72, 3.41, 10.05], [5.34, 0.44, 2.47], [2.95, 7.79, 0.35]]}}, "density": {"method": "The volume that VASP's r²SCAN gave after the learned potential's quench.", "known_error": "Against 31 measured amorphous metals it was 3% high on average, and its root-mean-square error in a change was 9%.", "g_per_cm3": 10.3}}